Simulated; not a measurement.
{"formula": "Na2LiRhO4", "space_group": "P2/m", "property": "effective masses", "method": {"name": "r²SCAN without spin–orbit coupling or phonons, as the bare bands' conductivity masses, averaged over each edge's carriers at 300 K", "program": "The DFT code and BoltzTraP2 26.3.1"}, "notes": ["A carrier's mass is the harmonic mean over directions.", "The distance to the next band is the least at one k-point, among the states within 0.1 eV of the edge.", "The moments are held in their order, which a real crystal may have lost at 300 K. Another order, even of nearly the same energy, can halve or double a heavy mass.", "Values are capped at 50 mₑ. A heavier mass is only rough, and the interpolation's noise can make it far too light.", "The remaining notes are on the crystal's structure and ground state.", "r²SCAN can choose the wrong magnetic order, or give one to a crystal that really has none."], "caution": "Some of these results are doubtful; see the notes after them.", "values": {"electron_mass_mₑ": 13, "electron_masses_by_direction_mₑ": {"along b": 6.0, "at 5° from [101]": 22, "at 2° from [10−1]": "over 50"}, "electron_density_of_states_mass_mₑ": 15, "effective_density_of_conduction_states_at_300_K_per_cm3": 1.5e+21, "distance_to_the_next_conduction_band_of_its_spin_eV": 0.0, "hole_mass_mₑ": 2.5, "hole_masses_by_direction_mₑ": {"along b": 1.1, "at 2° from [101]": 4.2, "at 6° from [10−1]": 10}, "hole_density_of_states_mass_mₑ": 6.8, "effective_density_of_valence_states_at_300_K_per_cm3": 4.4e+20, "distance_to_the_next_valence_band_of_its_spin_eV": 0.0}, "structure": {"cell": {"a": 5.17, "b": 3.086, "c": 5.486, "beta": 107.86}, "sites": [["Na", "1a", 0, 0, 0], ["Na", "1e", 0.5, 0.5, 0], ["Li", "1f", 0, 0.5, 0.5], ["Rh", "1g", 0.5, 0, 0.5], ["O", "2m", 0.2666, 0, 0.7051], ["O", "2n", 0.2786, 0.5, 0.2975]], "relaxed_in": "r²SCAN", "starting_structure": "a calculated one from the Alexandria database"}, "ground_state": {"method": "r²SCAN", "program": "dft", "energy_above_hull_meV_per_atom": 0, "magnetic_order": "antiferromagnetic"}, "notes_on_the_results": {"notes": ["Electrons: 6.05 mₑ along b, 21.6 at 5° from [101] and 56 at 2° from [10−1], with a harmonic mean of 13.1. Their density-of-states mass, with all bands and valleys, is 15.5 mₑ. At the edge's own wavevector, the next band of its spin lies 0.09 eV higher. Among the states within 0.1 eV of the edge, that vertical distance falls to zero.", "The gap of these bands, 0.98 eV, is well under HSE06's, 2.08, so their edges may be other states than the real ones, or have other shapes.", "The magnetic cell is twice as large as the crystal's primitive cell. That folds the bands, so the next band can be the same one, brought from another wavevector.", "A check of the slopes at some points suggests that the interpolation makes the electrons about 11% too heavy.", "The remaining notes are on the crystal's structure and ground state.", "Without a U, the gap in r²SCAN of a compound with moments on an open d shell can be several times too narrow.", "The ground state leaves out spin–orbit coupling, which is strong on Rh, and can change or remove the moments, and with them the order and any gap."], "on_the_method": {"known_error": "We have no test on magnets or on bands as narrow as its electrons', whose masses depend strongly on the functional, and whose real carriers often hop as small polarons."}}, "run_times": {"this_property": ["r²SCAN single point with band energies, 5 runs (16 atoms, 216 k-points, spin-polarised): from 26 s (bands at 293 k-points) to 51 s (bands at 320 k-points) on 16 vCPUs (Intel Xeon), summing to 3.3 min.", "BoltzTraP2, band interpolation and Boltzmann transport (16 atoms, 12 bands, 611 irreducible k-points): 17 s on 4 vCPUs (AMD EPYC).", "Together these used 54 vCPU-minutes."]}}